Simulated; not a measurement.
{"formula": "CsRbSr2Bi2", "space_group": "P4mm", "property": "effective masses", "method": {"name": "r²SCAN+rVV10 without spin–orbit coupling or phonons, as the bare bands' conductivity masses, averaged over each edge's carriers at 300 K", "program": "The DFT code and BoltzTraP2 26.3.1", "known_error": "Without spin–orbit coupling, masses in compounds of Tl, Pb, Bi, Po or At can be far off, and in our tests on two lead chalcogenides were about four times the measured ones or more."}, "notes": ["A carrier's mass is the harmonic mean over directions.", "The distance to the next band is the least at one k-point, among the states within 0.1 eV of the edge.", "Spin–orbit coupling on its heavy atoms can change the masses markedly.", "The remaining notes are on the crystal's structure and ground state.", "Without spin–orbit coupling, the gap in r²SCAN+rVV10 of a compound of Pb, Bi or Po can be far wider than the real one, as it is in PbTe and Bi₂Te₃.", "With spin–orbit coupling a gap in r²SCAN+rVV10 is usually too narrow, so it needn't be nearer the real one than the gap without."], "caution": "Some of these results are doubtful; see the notes after them.", "values": {"electron_mass_mₑ": 0.2, "electron_masses_by_direction_mₑ": {"in the ab plane": 0.19, "along c": 0.24}, "electron_density_of_states_mass_mₑ": 0.2, "effective_density_of_conduction_states_at_300_K_per_cm3": 2.2e+18, "conduction_bottom_at": "Γ", "distance_to_the_next_conduction_band_eV": 0.95, "hole_mass_mₑ": 1.3, "hole_masses_by_direction_mₑ": {"in the ab plane": 1.8, "along c": 0.82}, "hole_density_of_states_mass_mₑ": 1.2, "effective_density_of_valence_states_at_300_K_per_cm3": 3.3e+19, "valence_top_at": "M", "distance_to_the_next_valence_band_eV": 0.0}, "structure": {"cell": {"a": 5.72, "c": 8.821}, "sites": [["Cs", "1a", 0, 0, 0], ["Rb", "1b", 0.5, 0.5, 0.2622], ["Sr", "2c", 0.5, 0, 0.6323], ["Bi", "1a", 0, 0, 0.4305], ["Bi", "1b", 0.5, 0.5, 0.836]], "relaxed_in": "r²SCAN+rVV10", "starting_structure": "a calculated one from the Open Quantum Materials Database"}, "ground_state": {"method": "r²SCAN+rVV10", "program": "dft", "energy_above_hull_meV_per_atom": 15, "magnetic_order": "none"}, "notes_on_the_results": {"notes": ["With spin–orbit coupling the valence top is at Γ, so the holes' masses may differ from these."]}, "run_times": {"this_property": ["r²SCAN+rVV10 single point with band energies, 3 runs (6 atoms, 36 k-points): from 20 s (bands at 80 k-points) to 24 s (bands at 39 k-points) on 4 vCPUs (Intel Xeon), summing to 65 s.", "r²SCAN+rVV10 single point with band energies, 3 runs (6 atoms, 36 k-points): from 13 s (bands at 111 k-points) to 20 s (bands at 320 k-points) on 16 vCPUs (Intel Xeon), summing to 52 s.", "BoltzTraP2, band interpolation and Boltzmann transport (6 atoms, 5 bands, 236 irreducible k-points): 12 s on 4 vCPUs (AMD EPYC).", "Together these used 19 vCPU-minutes."]}}